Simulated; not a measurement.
{"formula": "TiGe2O6", "space_group": "C2/c", "property": "doping limits", "method": {"name": "r²SCAN supercells of the charged native defects, at one k-point, corrected for their size, and set against HSE06's band edges", "program": "VASP 6.6.1, with our DFT code for the band edges and the permittivity, and pydefect 0.10.1 for the correction", "known_error": "Where two crystals' limits differed by 0.75 eV or more, the one with the lower value had reached the higher measured carrier density in 26 of 26 p-type pairs, mostly against three oxides, and 36 of 47 n-type ones, and in wide gaps the limits can be too hopeful by 0.7 eV or more."}, "notes": ["The limits are from vacancies of Ti, Ge and O; interstitial Ti, Ge and O; the antisites O on Ti, O on Ge, Ti on O, Ge on O and Ge on Ti. Net charges are in brackets, with any spin. With its electrons paired, each is taken at its usual charges, or, if it has none, at growing charges of both signs, up to one that is too great for it, and beyond 4 only as far as its ions' full charges lead. Unpaired electrons are tried where one of those states has a level for them. A listed state needn't be the defect's stable one anywhere in the gap, and at a high charge may include carriers that the host traps beside it. The supercell has 72 atoms, and its images lie 10.0 Å apart. There, at one mean-value k-point, away from Γ, VASP relaxed 110 defect structures with PBEsol, and then, with r²SCAN, each defect's best at each charge that it held. A relaxation stops, often at its first step in the second functional, once it is predicted to gain under 4 meV more in the first or 8 meV in the second, and that gain is counted. One that runs out of steps may have up to 50 meV left. The size correction (after Kumagai and Oba) uses a static permittivity of 9.3 to 13.0 by axis.", "A limit is the Fermi level at which the first of these native defects costs nothing, and says nothing of whether a dopant dissolves or is shallow.", "The remaining notes are on the crystal's structure and ground state.", "In a wide-gap oxide of Ti, V, Nb, Ta, Mo or W, the gap in r²SCAN is typically 0 to 15% below the measured edge of absorption, by our tests."], "caution": "Some of these results are doubtful; see the notes after them.", "values": {"host_band_gap_eV": 5.13, "p_type_limit_above_valence_band_eV": null, "n_type_limit_below_conduction_band_eV": null, "growth_for_these_limits": "the best for each doping", "are_only_lower_bounds": true}, "structure": {"cell": {"a": 9.969, "b": 8.89, "c": 5.554, "beta": 109.84}, "sites": [["Ti", "4e", 0, 0.1019, 0.25], ["Ge", "8f", 0.2049, 0.4139, 0.2572], ["O", "8f", 0.1075, 0.0681, 0.6251], ["O", "8f", 0.1346, 0.5232, 0.4444], ["O", "8f", 0.1418, 0.23, 0.2448]], "relaxed_in": "r²SCAN", "starting_structure": "a calculated one from the Materials Project"}, "ground_state": {"method": "r²SCAN", "program": "our DFT code", "energy_above_hull_meV_per_atom": 51, "magnetic_order": "none"}, "notes_on_the_results": {"notes": ["Aligned by the mean electrostatic potential, HSE06's valence-band top lies 0.80 eV below r²SCAN's, and its conduction-band bottom 0.53 eV above r²SCAN's, whose gap is 3.80 eV with the supercell's settings. HSE06 can make a gap this wide too narrow, and both limits too hopeful. In our tests the limits were up to 0.7 eV too hopeful in main-group oxides and nitrides, and the gaps fell shortest in salts, while those of titanates and a tantalate were about right. The chemical potentials are bounded by the crystal's competing phases, calculated in our DFT code with r²SCAN at 0 K, and by O₂ at 1000 K and 1 bar, with free energies from CODATA and the NIST-JANAF tables. Any lower form of its own formula is ignored. These energies put the crystal 51 meV per atom above its competing phases of other formulas, so it is taken as level with them, which narrows the chemical potentials' range or fixes them. No growth is in equilibrium with so unstable a crystal. Its own atoms' chemical potentials are on average 0.05 eV higher than those that are used, and one element's may be many times that, which could shift a limit either way.", "p-type limit: not settled, since the whole cell rearranged around one form of interstitial Ge (4+), interstitial Ge (2+) and one form of Ge on O (4+), which might pin first. The structures that did settle put it at 1.84 eV or more, counted from the valence-band top into the gap. With the Fermi level at that value, the O vacancy (2+) costs nothing. This is with chemical potentials, counted from the elements at 0 K, of −7.78 eV for Ti, −3.25 eV for Ge and −1.10 eV for O, in equilibrium with O₂ gas at 1000 K and 1 bar, solid GeO₂ from the Materials Project and solid TiO₂ from the Materials Project.", "In that growth, with the Fermi level at the valence-band top, the formation energies, in the order in which the donors would pin it, are −3.69 eV for the O vacancy (2+), −6.85 eV for interstitial Ti (4+), −4.71 eV for interstitial Ti (3+, spin 1/2), −5.83 eV for interstitial Ge (4+), −3.88 eV for interstitial Ge (3+, spin 1/2), −4.73 eV for Ge on O (4+), −1.15 eV for Ge on O (3+, spin 1/2), −0.57 eV for Ge on O (2+), 4.74 eV for O on Ge (2+) and 6.09 eV for O on Ge (+, spin 1/2). For O on Ti (2+), O on Ti (4+), O on Ge (4+), O on Ge (3+), Ti on O (2+), Ti on O (4+), Ti on O (6+), a lower form of Ge on O (2+), Ge on O (6+), a lower form of Ge on O (3+, spin 1/2), Ge on O (+) and Ge on O (5+) there is only a rough estimate from PBEsol, by which each would pin the Fermi level later. Around the O vacancy (2+), one Ge atom nearby moves 1.3 Å away from the site, and then has 4 O at 1.74 to 1.88 Å, while one other Ge atom moves 0.7 Å away from the site.", "n-type limit: not settled, since the whole cell rearranged around one form of Ge on O (2−), which might pin first. The structures that did settle put it at 0.40 eV or more, counted from the conduction-band bottom into the gap. With the Fermi level at that value, interstitial O (2−) costs nothing. This is with chemical potentials, counted from the elements at 0 K, of −4.52 eV for Ti, 0.00 eV for Ge and −2.73 eV for O, in equilibrium with elemental Ge, solid GeO₂ from the Materials Project and solid TiO₂ from the Materials Project.", "In that growth, with the Fermi level at the conduction-band bottom, the formation energies, in the order in which the acceptors would pin it, are −0.80 eV for interstitial O (2−), −0.29 eV for the Ti vacancy (4−), 1.05 eV for O on Ti (6−), 1.31 eV for the Ge vacancy (4−), 2.75 eV for O on Ti (5−, spin 1/2), 2.13 eV for the Ti vacancy (3−, spin 1/2), 3.61 eV for O on Ti (4−), 2.71 eV for the Ge vacancy (3−, spin 1/2), 4.58 eV for O on Ge (4−), 2.76 eV for Ge on O (2−), 5.53 eV for Ti on O (4−), 5.43 eV for O on Ti (3−, spin 1/2), 5.96 eV for O on Ge (3−, spin 1/2), 2.18 eV for interstitial O (−, spin 1/2), 3.21 eV for Ge on O (−, spin 1/2), 7.36 eV for O on Ti (2−) and 7.46 eV for O on Ge (2−). For a lower form of O on Ti (2−), O on Ti (−), O on Ge (6−), O on Ge (−), Ti on O (2−), a lower form of Ti on O (4−) and Ge on O (4−) there is only a rough estimate from PBEsol, by which each would pin the Fermi level later. Interstitial O (2−) has 1 Ti at 1.90 Å, 2 Ge at 1.94 Å and 1 O at 2.30 Å, and 2 O atoms have moved 0.8 Å away from it.", "Interstitial O (3−), O on Ge (5−), Ti on O (3−), Ge on Ti (2−) and Ge on Ti (−) are left out, since each doesn't hold that charge here, and gives electrons to the conduction band or to distant atoms. Whether a defect holds a charge was tested only in PBEsol or r²SCAN, so a state that is left out might be held with the Fermi level between r²SCAN's band edge and HSE06's. Ti on Ge wasn't calculated, being neutral at the ions' usual charges. But such an added ion may take another charge, so a limit may be too hopeful.", "The remaining notes are on the crystal's structure and ground state.", "The crystal's relaxation moved far from the starting structure."]}, "run_times": {"this_property": ["Our DFT code, r²SCAN single point (18 atoms, 36 k-points): 6 s on 4 vCPUs (AMD EPYC).", "Our DFT code, HSE06 single point with band energies (18 atoms, 30 k-points, bands at 3 k-points): 42 s on 16 vCPUs (AMD EPYC).", "Our DFT code, r²SCAN single point with band energies (18 atoms, 90 k-points, bands at 4 k-points): 39 s on 4 vCPUs (AMD EPYC 7R43).", "Our DFT code, r²SCAN DFPT Γ-point phonons, permittivity and Born charges with their ground state (18 atoms, 36 k-points, further k-points of its own for the field's response): 60 s on 16 vCPUs (Intel Xeon).", "pydefect, finite-size charge corrections, 137 runs: 2 to 4 s each on 4 vCPUs (Intel Xeon), summing to 5.1 min.", "Its runs, timed or not, include those on the perfect crystal, and any on an element, but not those behind its hull of competing phases."]}}